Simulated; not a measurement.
{"formula": "Mg2VF6", "space_group": "P4_2/mnm", "property": "lattice thermal conductivity", "of": {"temperature_K": 300}, "method": {"name": "the phonons' Boltzmann equation with three-phonon, four-phonon and isotope scattering but none by spins, and wave-like tunnelling between branches, on forces from r²SCAN+U", "program": "The DFT code, phono3py 4.13 and FourPhonon 1.3, with our own scripts for the force constants", "known_error": "In our test of r²SCAN near 300 K on 44 crystals that are bonded in three dimensions, it lay typically 13% above single crystals' measured values and 50% above polycrystals', and one in ten was off by a factor of 2. None of those was a metal or a magnet, or held hydrogen."}, "notes": ["The conductivity is a mean over directions, for the perfect lattice as it is at 0 K, whether or not that survives to this temperature.", "The force constants were fitted to the forces in 66 randomly displaced supercells, with Born charges found by perturbation theory with PBEsol+U, on the crystal as relaxed in that, with a U of 2.4 eV on V.", "The forces are those of the ferromagnetic state that was calculated, at 0 K. Heat that the spins carry is left out, and so is their scattering of phonons. That scattering would lower the lattice's part, above all where the spins are disordered. In our test at 300 K, MnF₂, MnO and MnTe, and NiO and Fe₂O₃ with a U, came out at 0.7 to 1.4 times their measured conductivities, but Cr₂O₃ at 3.4 times.", "The strongest bonds set the cubic forces' share, which says little of a loosely held atom.", "The carriers' medians are weighted by the heat that each mode carries, and that of the free path needn't be the product of the other two. These medians follow whichever modes still carry the heat, so more scattering can raise them.", "Branches are counted from the lowest at each wavevector.", "The phonons' mesh has 405 wavevectors, and a listed mode's share of the heat is that of all its equivalent wavevectors together. The modes nearest Γ also stand for the longer waves that the mesh misses, so their shares, and those of the lowest frequencies, depend on the mesh.", "Tunnelling between branches is in the conductivity, and is left out of the shares of the heat and of the medians.", "The crystal is taken as perfectly ordered, and any mixing of its elements on one kind of site, as in a solid solution, would usually lower the conductivity, and greatly if their masses differ widely.", "An element's sites are numbered in the order in which the structure lists them.", "The heat capacity and the diffusivity too are the vibrations' alone.", "Wavevectors q are in the reciprocal axes of the conventional cell.", "The remaining notes are on the crystal's structure and ground state.", "In our tests on five chlorides and bromides, the gap in r²SCAN with a U was up to 1.5 eV too narrow. We have tested no fluoride, whose gap may be several eV too narrow.", "r²SCAN+U can choose the wrong magnetic order, or give one to a crystal that really has none."], "caution": "The crystal's structure or ground state is in some doubt; see the notes after the results.", "structure": {"cell": {"a": 4.692, "c": 9.321}, "sites": [["Mg", "4e", 0, 0, 0.3332], ["V", "2a", 0, 0, 0], ["F", "4f", 0.3116, 0.3116, 0], ["F", "8j", 0.2996, 0.2996, 0.3265]], "relaxed_in": "r²SCAN+U (U = 1 eV on V)", "starting_structure": "a calculated one from the Alexandria database"}, "values": {"conductivity_W_per_m_K": 14, "conductivity_by_axis_W_per_m_K": {"a": 13, "b": 13, "c": 17}, "isotopically_pure_conductivity_W_per_m_K": 15, "conductivity_in_100_nm_grains_W_per_m_K": 10, "conductivity_by_axis_within_one_100_nm_grain_W_per_m_K": {"a": 9.4, "b": 9.4, "c": 12}, "frequency_below_which_heat_is_carried_in_100_nm_grains_cm-1": {"50%": 125, "90%": 272}, "percent_of_heat_by_the_lowest_three_branches_in_100_nm_grains": 42, "lattice_thermal_diffusivity_mm2_per_s": 4.8, "isochoric_heat_capacity_MJ_per_m3_K": 2.97, "heat_carriers": {"median_free_path_nm": 27, "median_speed_km_per_s": 3.5, "median_lifetime_ps": 7.1, "percent_of_heat_capacity_that_carries_half_the_heat": 2.5}, "frequency_below_which_heat_is_carried_cm-1": {"50%": 108, "90%": 253}, "percent_of_heat_by_frequency_cm-1": {"0 to 50": 16, "50 to 100": 31, "100 to 150": 23, "150 to 200": 13, "200 to 250": 8, "250 to 300": 5, "300 to 350": 2, "over 350": 4}, "percent_of_heat_by_branch": {"1": 25, "2": 15, "3": 13, "4": 5, "5": 3, "6": 3, "7 to 54": 36}, "modes_that_carry_the_most_heat": [{"branch": 3, "at": "q = (1/9, 0, 1/5)", "equivalent_wavevectors": 8, "frequency_cm-1": 72, "speed_km_per_s": 6.7, "lifetime_ps": 17, "percent_of_heat": 3.5}, {"branch": 3, "at": "q = (1/9, 0, 0)", "equivalent_wavevectors": 4, "frequency_cm-1": 49, "speed_km_per_s": 6.0, "lifetime_ps": 28, "percent_of_heat": 2.9}, {"branch": 1, "at": "q = (1/9, 0, 1/5)", "equivalent_wavevectors": 8, "frequency_cm-1": 39, "speed_km_per_s": 3.6, "lifetime_ps": 44, "percent_of_heat": 2.6}, {"branch": 3, "at": "q = (0, 0, 1/5)", "equivalent_wavevectors": 2, "frequency_cm-1": 54, "speed_km_per_s": 7.5, "lifetime_ps": 35, "percent_of_heat": 2.4}, {"branch": 1, "at": "q = (1/9, 0, 0)", "equivalent_wavevectors": 4, "frequency_cm-1": 28, "speed_km_per_s": 3.6, "lifetime_ps": 61, "percent_of_heat": 2.2}, {"branch": 1, "at": "q = (2/9, 1/9, 1/5)", "equivalent_wavevectors": 16, "frequency_cm-1": 60, "speed_km_per_s": 4.1, "lifetime_ps": 15, "percent_of_heat": 1.8}, {"branch": 1, "at": "q = (2/9, 1/9, 0)", "equivalent_wavevectors": 8, "frequency_cm-1": 58, "speed_km_per_s": 5.6, "lifetime_ps": 15, "percent_of_heat": 1.7}, {"branch": 7, "at": "q = (1/9, 0, 2/5)", "equivalent_wavevectors": 8, "frequency_cm-1": 118, "speed_km_per_s": 6.9, "lifetime_ps": 9.1, "percent_of_heat": 1.5}], "heat_capacity_weighted_anharmonic_linewidth_percent_of_frequency": 1.2, "cubic_forces_at_classical_thermal_displacements_percent_of_harmonic": 19, "four_phonon_percent_of_heat_carrying_phonons_scattering": 8, "tunnelling_percent_of_conductivity": 5}, "ground_state": {"method": "r²SCAN+U", "program": "dft", "energy_above_hull_meV_per_atom": 4, "magnetic_order": "ferromagnetic", "kind_of_order_is_decided_in_this_method": false}, "notes_on_the_results": {"notes": ["The conductivity would be 9% higher without four-phonon scattering, and 1% lower in the relaxation-time approximation.", "Our own correction for the longest sound waves, which phono3py's mesh samples poorly, gives 9% of the conductivity.", "The grains' walls are taken to scatter every phonon. The conductivity in grains includes 0.73 W/(m K) of tunnelling, which was calculated again with the walls' scattering added to the modes' widths. The values by axis within one grain include tunnelling.", "Tunnelling isn't calculated again for the mean values without four-phonon scattering and with one isotope of each element, but is held at 0.73 W/(m K).", "By the fitted force constants, the lowest optical mode at Γ is 74 cm⁻¹, moving the atoms mostly perpendicular to c, with 100% of its kinetic energy on F (68% on F2 and 32% on F1); and the lowest mode of the waves that double the cell, at Z, is 60 cm⁻¹, moving the atoms mostly perpendicular to c, with 54% of its kinetic energy on F (39% on F2 and 15% on F1), 23% on V and 23% on Mg. A mode can be low because its atoms are heavy, so these shares needn't show which atom is held most loosely.", "A separate calculation of its harmonic spectrum, by frozen waves, found no imaginary mode at its own wavevectors.", "The remaining notes are on the crystal's structure and ground state.", "The magnetic order is undecided, since the lowest states are too close to rank with confidence.", "The gap depends on the order: in r²SCAN+U and on the same k-points, another state, with opposed spins and no net moment, has a gap that is 0.16 eV wider."]}, "run_times": {"this_property": ["Drawing of randomly displaced supercells: 2 s on 4 vCPUs (AMD EPYC).", "r²SCAN+U single point, 70 runs (spin-polarised): from 11 s (54 atoms, 2×2×2 k-mesh) to 60 s (90 atoms, 2×2×2 k-mesh) on 16 vCPUs (AMD EPYC), summing to 26 min.", "PBEsol+U single point, 2 runs (18 atoms, spin-polarised): 12 s (75 k-points) and 20 s (192 k-points) on 4 vCPUs (AMD EPYC).", "PBEsol+U relaxation (18 atoms, 75 k-points, spin-polarised, 5 steps): 24 s on 4 vCPUs (AMD EPYC).", "PBEsol+U single point with band energies (18 atoms, 192 k-points, bands at 58 k-points, spin-polarised): 8 s on 16 vCPUs (AMD EPYC).", "PBEsol+U single point with band energies (18 atoms, 192 k-points, bands at 3 k-points, spin-polarised): 20 s on 4 vCPUs (AMD EPYC).", "PBEsol+U DFPT permittivity and Born charges with their ground state (18 atoms, 64 k-points, further k-points of its own for the field's response, spin-polarised): 25 s on 16 vCPUs (AMD EPYC).", "phono3py and FourPhonon, phonon Boltzmann transport with three-phonon scattering and randomly sampled four-phonon processes, after a fit of force constants to given forces (18 atoms, 405 three-phonon q-points): 2.3 min on 16 vCPUs (Intel Xeon).", "Together these used 7.8 vCPU-hours."]}}